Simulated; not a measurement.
{"formula": "MgV4Ir5", "space_group": "P4/mmm", "property": "magnetic ground state among collinear orders", "method": {"name": "r²SCAN", "program": "dft", "known_error": "On metals of V to Ni other than oxides and halides in our tests, it told rightly whether a magnet has a net moment or is an antiferromagnet in 82 of 96, made strong magnets' net moments 14% too large on average, and gave moments to 13 of 22 that have no magnetic order. Its competing phases and elements may have used any of our builds. Put on one zero, their energies agreed within 0.13 meV per atom in nine of ten, but about one magnetic run in fifty ended in another state."}, "notes": ["The moments are spins alone, and a site's is that within a sphere whose radius is about 0.4 of its atom's shortest bond.", "A label such as V1 counts that element's sites, in the structure's order.", "The values with spin–orbit coupling rest on a further run, with no atom moved and the spins started along c. All the others leave it out.", "The polarisation is averaged over about 0.1 eV.", "Moments that are too large can reverse the polarisation's sign, as they do in iron.", "In our tests r²SCAN made most magnetic metals' net moments too large, a few by over half. A weak moment can be several times too large, and even a large one may not be real."], "caution": "Some of these results are doubtful; see the notes after them.", "values": {"magnetic_order": "ferrimagnetic", "kind_of_order_is_decided_in_this_method": false, "net_moment_μB_per_formula_unit": 1.69, "magnetisation_T": 0.14, "site_moments_μB": {"V1": [0.75, -0.8], "V2": [0.82, 0.79], "Ir1": -0.04, "Ir2": [0.07, -0.03], "Ir3": [0.0, -0.04]}, "spin_polarisation_at_fermi_level_percent": 7, "with_spin_orbit": {"sizes_of_spin_moments_μB": {"V": {"from": 0.74, "to": 0.84}}, "net_spin_moment_μB_per_formula_unit": 1.74}, "without_it_on_the_same_k_points": {"sizes_of_spin_moments_μB": {"V": {"from": 0.74, "to": 0.86}}, "net_spin_moment_μB_per_formula_unit": 1.73}, "list_of_orders": [{"order": "spins opposed in all of the V2–V2 pairs at 3.55 Å, all of the V1–V2 pairs at 3.57 Å and all of the V1–V1 pairs at 7.11 Å", "energy_meV_per_magnetic_atom": -5.0}, {"order": "spins opposed in all of the V2–V2 pairs at 3.55 Å, none of the V1–V2 pairs at 3.57 Å and all of the V1–V1 pairs at 7.11 Å", "energy_meV_per_magnetic_atom": -3.8}, {"order": "spins opposed in none of the V2–V2 pairs at 3.55 Å, all of the V1–V2 pairs at 3.57 Å and all of the V1–V1 pairs at 7.11 Å", "energy_meV_per_magnetic_atom": -3.6}, {"order": "the ground state's order (spins opposed in none of the V2–V2 pairs at 3.55 Å, half of the V1–V2 pairs at 3.57 Å and all of the V1–V1 pairs at 7.11 Å)", "energy_meV_per_magnetic_atom": -3.2}, {"order": "parallel spins", "energy_meV_per_magnetic_atom": 0}]}, "structure": {"cell": {"a": 2.806, "c": 17.842}, "sites": [["Mg", "1a", 0, 0, 0], ["V", "2g", 0, 0, 0.1997], ["V", "2g", 0, 0, 0.4003], ["Ir", "1d", 0.5, 0.5, 0.5], ["Ir", "2h", 0.5, 0.5, 0.1091], ["Ir", "2h", 0.5, 0.5, 0.3024]], "relaxed_in": "r²SCAN", "starting_structure": "a calculated one from the Alexandria database"}, "ground_state": {"method": "r²SCAN", "program": "dft", "energy_above_hull_meV_per_atom": 40}, "notes_on_the_results": {"notes": ["By their coarse meshes of k-points, the list's energies can be several meV off.", "The magnetic order is undecided, since the lowest states are too close to rank with confidence. One of them has opposed spins and no net moment, and the values are for another. Spins are parallel out to 3.56 Å, and opposed in half of the V1–V2 pairs at 3.58 Å and in none of the V1–V1 pairs at 3.97 Å.", "This is the lowest state found from 28 collinear starts. The list's distances and energies, per V, are from rougher runs with fewer k-points, on the structure relaxed from parallel spins. With the two compared states relaxed and with the full k-points, this state lies 2.1 meV per V below parallel spins. The order that is lowest in the list ends 0.2 meV per V above this one. The list leaves out further states, from −3.2 up."]}}